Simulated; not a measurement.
{"formula": "BaTiO3", "space_group": "Pm-3m", "property": "the volume at which its energy is least, and the bulk modulus", "method": {"name": "AFQMC on the volume, starting from the crystal as relaxed in r²SCAN", "program": "Our DFT code; VASP 6.6.1", "in_general": "Auxiliary-field quantum Monte Carlo (AFQMC), without a constraint, in a supercell of up to 168 electrons, carried to the infinite crystal by Hartree–Fock and the random-phase approximation (RPA). It takes three volumes, without vibrations. For twelve simple crystals its volumes lay 0.9% above the measurements in Goldzak et al. (2022) on average, and r²SCAN's 1.2%. Its bulk moduli missed by 2% (at most 8%), and r²SCAN's by 3%. Our DFT code does the random walk, with harder atomic datasets than a ground state's, at their own cutoff. VASP gives Hartree–Fock and the RPA. Our own scripts choose the supercells, extrapolate in the basis and the k-mesh, and add the parts."}, "notes": ["Our DFT code calculated the energy by auxiliary-field quantum Monte Carlo (AFQMC) at 11.53, 12.74 and 14.08 Å³ per atom, in a supercell of 10 atoms at one k-point, with a basis made from PBEsol's orbitals. VASP carried it to the infinite crystal by the random-phase approximation (RPA) on Hartree–Fock orbitals."], "structure": {"cell": {"a": 3.994}, "sites": [["Ba", "1a", 0, 0, 0], ["Ti", "1b", 0.5, 0.5, 0.5], ["O", "3c", 0, 0.5, 0.5]], "relaxed_in": "r²SCAN", "starting_structure": "a calculated one from the Materials Project"}, "values": {"volume_by_AFQMC_in_Å³_per_atom": null, "correction_by_AFQMC_to_the_volume_in_%": null, "bulk_modulus_by_AFQMC_in_GPa": null}, "notes_on_the_results": {"notes": ["Volume by AFQMC: no value, since the walk, which has no constraint, lost its mean phase in this supercell, so that its energy may be off by more than its error. The three energies give 12.7 ± 0.2 Å³ per atom and a bulk modulus of 179 ± 13 GPa, which are too unsure to count as values.", "From the smallest volume to the largest, AFQMC's energy changes by 9 meV per atom, and r²SCAN's by −12. Of AFQMC's, Hartree–Fock gives −30, the RPA's correlation 108 and the walk −68. The walks' noise in that change is 3 meV per atom."]}, "run_times": {"this_calculation": ["Our DFT code, PBEsol ground state (5 atoms, 4×4×4 k-mesh): 2 s on 4 vCPUs (AMD EPYC).", "Our DFT code, r²SCAN relaxation in a fixed cell, 3 runs (5 atoms, 686 k-points, 1 step): 3 s each on 4 vCPUs (AMD EPYC), summing to 9 s.", "Our DFT code, free-projection AFQMC energy with its PBEsol orbitals, 3 runs (10 atoms, 1 k-point, 60 correlated electrons, 195 orbitals): from 5.7 min (statistical error of 1.5 meV per atom) to 12 min (statistical error of 1.7 meV per atom) on 32 vCPUs, summing to 25 min."]}}